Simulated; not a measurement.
{"title": "A matched pair for the selective deposition of Mo: MoOF₄, with AcOH as the inhibitor, on W(110) and on Si₃N₄", "precursor": "MoOF₄ [tetrafluorooxomolybdenum]", "inhibitor": "AcOH [acetic acid]", "co-reactant": "H₂ [hydrogen]", "series": ["Selective deposition: each precursor, after AcOH [acetic acid], on two surfaces. The first is bare W(110), and the second is amorphous Si₃N₄ with 4.3 NH₂ and 4.3 NH per nm²", "Selective deposition: MoOF₄ [tetrafluorooxomolybdenum], after each inhibitor, on two surfaces. The first is bare W(110), and the second is amorphous Si₃N₄ with 4.3 NH₂ and 4.3 NH per nm²"], "method": "Plane-wave PAW DFT, on periodic slabs. Learned potentials quenched any glass and proposed the poses and paths, and r²SCAN+rVV10 refined the lowest, so it gives the structures, bond lengths and charges. The other functionals' energies are single points on those structures, with hybrids only where the slab has a gap. A lower pose or path may exist, and only a few sorts of first reaction were searched. On a layer those were up to three sorts at what is left of the surface, and one attack on the inhibitor.", "known_errors": "Such calculations failed our test of whether they predict a measured selectivity. A kinetic rule, which we fixed beforehand, turned their energies into a call of growth on one surface, on the other, or with no selectivity. It was right for 22 of 50 published cases (44%), where always saying “no selectivity” is right for 25. Of the 25 selective cases it got 6 and had 3 backwards, and it called 9 of the other 25 selective. Where all the functionals agreed it was right for 19 of 38. On 24 further cases it got 11, as does that same guess. This tests the slabs, the energies and that rule together, and says nothing of any one energy's accuracy. The simpler comparisons of rates that are given here weren't tested themselves, and neither they nor the methods' agreement should be read as a forecast of whether or where a film grows. Each surface is one small, ideal patch, which is taken to stay as it is. A rate is that of the most reactive site that was found, however scarce, so a face with few such sites can seem as reactive as one with many. Steps, grain boundaries, dirt, later reactions, the precursor's decomposition in the gas and the growth of nuclei are left out, so a ratio of first steps' rates isn't a film's selectivity. This method's transition states missed our check against measurements: r²SCAN+rVV10 put 18 of 19, mostly of small molecules on silicon and metals, lower against the gas than experiments do, and was off by 0.38 eV on average (76% of their mean size, or 3.7 decades in a rate at 250 °C), and rev-vdW-DF2 by 0.30 eV (59%). A second check judged r²SCAN+rVV10's mean errors by pass marks that we fixed beforehand. Its measurements are mostly of small molecules, and its desorptions mostly of weakly bound ones, near 200 K. The 55 free-energy barriers to desorption from metals were 22% off, mostly too high, which passes, but is no better than guessing one value for all (rev-vdW-DF2 was 30% off, mostly too low, and misses). Without Au and Ag r²SCAN+rVV10's error is 32%, which would miss. The 31 on bare oxides and graphite were 18% off, which passes (rev-vdW-DF2 was 29% off, and misses). The 20 prefactors of desorption were 1.5 decades off, mostly too high, which only just passes, but is no better than guessing one value for all. The 16 free-energy barriers to a first reaction on metals were 26% off, mostly too low, which misses (rev-vdW-DF2 was 26% off, mostly too low, and misses). The 14 free-energy barriers to a layer's decomposition on metals were 51% off, mostly too high, which misses, and is no better than guessing one value for all (rev-vdW-DF2 was 50% off, and misses). The worst was four times too high, in a perfect layer that left its fragments no free site, and 3 more layers gave no value. The 10 chances that a precursor reacts at a collision were 4.2 decades off, too high in 8, which misses, and is no better than guessing one value for all (rev-vdW-DF2 was 4.0 decades off, too high in 8, and misses). About half of those references are our estimates from the dose that saturates a face, whereas the calculation is for its best site. The 12 chances that H₂ or CH₄ reacts at a collision with a metal were 1.6 decades off, too high in 12, which passes (rev-vdW-DF2 was 1.0 decades off, too high in 10, and passes). The 43 full layers' densities were 27% off, which misses. On metals the outcome was right for 42 of 43 molecules that react on heating, and 18 of 27 that leave whole, which misses. Another 5 of its slowest cases hadn't ended. No rate was checked for a precursor of Mo, Ru or Hf, on a native oxide, or for any precursor on a layer. The Si₃N₄ slab isn't in its lowest form. The values here count from the slab as it was prepared, unless they say otherwise.", "definitions": "Energies are electronic ones, in eV, with no zero-point term. A binding energy, a top and a reaction energy count from the surface and the molecule apart, and are negative where they lie lower. A reaction's top is its highest saddle, or what stands in for one, and its products may lie higher still. Its barrier is that top above the whole molecule's bound state, as it's given. No barrier was searched between that state and the gas or a path's start, so the desorption barrier is taken as the binding's size. A reaction's values are those of the site where its path was followed, and its product may lie lower at another. A table of the fastest reaction's rates takes each method's own fastest at each temperature. But on a layer each reaction's way in from the gas was followed too, and gives the top where it's the harder step. A layer's loss counts from the intact layer, with any co-reactant apart. It's that of one of the better-held molecules, so a weaker one may go sooner, and the last ones later. A method that has no value for it is given r²SCAN+rVV10's in the fates. Those and the uptakes are a freshly dosed layer's, before any co-reactant. A star marks what is bound to the surface, and ·H a molecule or ligand that has taken up a hydrogen.", "rates": {"about": "Rates are by transition-state theory, from each named method's energies on r²SCAN+rVV10's structures, with a value for each temperature. The spread is the range of the methods' logarithms. rev-vdW-DF2 and optB88-vdW are close kin, so their agreement shows little. Gases are ideal, with their translation, rigid rotation, symmetry number and spin. Calculated vibrations are r²SCAN+rVV10's harmonic ones, of the whole molecule and of the surface's light atoms that it engages. A small imaginary one counts as real, and any under 50 cm⁻¹ is raised to that. Vibrations from the clean face are r²SCAN+rVV10's harmonic ones for the same sort of state without the inhibitor, so they leave out any entropy that crowding takes. Estimated vibrations come from a rule of ours, which turns a gas's rigid motions into soft vibrations and is fitted to calculated ones, so their prefactors are only typical ones. On 919 calculated states, most of them outside that fit, it misses the free energy's thermal part by 12% on average (about 13-fold in a rate at 280 °C), and by far more with bulky ligands, so it's shifted to match a like calculated state where there is one. Every site is taken to cover 0.2 nm², to match the calculated one, to ignore its neighbours and to trap each molecule that strikes it while it's empty. Desorption follows from that by detailed balance. “At once” marks a constant over kT/h, about 10¹³ s⁻¹, where this theory fails and no spread is given. A reaction's rate is how fast an unreacted site is converted for good, if that were its only reaction. A product can fall back until its by-product leaves, or until a further step uses it up, which is assumed to take a second. Only the time that a site spends unreacted is counted, so a rate can exceed that step's. A layer's group that leaves as a molecule counts as lost only once it's in the gas. An H atom that splits off an arriving molecule on a metal is assumed not to return. The rate includes the wait for a molecule, so it can't exceed the collisions, and methods that all reach that limit may still differ on the barrier. Tunnelling, other conformers and a weakly bound molecule's free gliding are left out, so the spread isn't the whole error. These are single steps on an ideal face, and not rates of growth.", "celsius": [250, 400, 550], "pressures_Pa": {"precursor": 10, "inhibitor": 100, "co-reactant": 100}}, "surfaces": {"W(110)": {"is": "bare W(110)", "work_function_eV": {"r²SCAN+rVV10": 4.99}}, "Si₃N₄": {"is": "amorphous Si₃N₄ with 4.3 NH₂ and 4.3 NH per nm²", "note": "This is one patch of 1.2 nm² of one glass, whose sites differ from each other and from other patches'. Its top has tetrahedra that share an edge, which may be unusually reactive.", "slab's_band_edges_from_the_vacuum_eV": {"r²SCAN+rVV10": {"highest_filled": -4.53, "lowest_empty": -0.76}, "HSE06-D3(BJ)": {"highest_filled": -5.15, "lowest_empty": -0.75}}}}, "precursor_on_the_clean_surfaces": {"W(110)": {"doubts": ["Some of these results are doubtful; see the notes after them."], "whole_molecule": {"held_by": "4 bonds between its Mo and the face's W, 3 bonds between its F and the face's W and 1 bond between its O and the face's W", "shortest_distances_Å": {"its Mo to the face's W": 2.69, "its F to the face's W": 2.0, "its O to the face's W": 2.01}, "its_most_stretched_bond": "Mo–F, by 22%", "bader_charge_of_the_bound_molecule_e": -1.71, "binding_energy_eV": {"r²SCAN+rVV10": -4.13, "rev-vdW-DF2": -3.56, "optB88-vdW": -3.6, "spread": "0.57 eV (14%)"}, "vibrations": "calculated", "desorption": {"log10_prefactor_per_second_at_400_C": 17.4, "log10_rate_constant_per_second": {"r²SCAN+rVV10": [-21.2, -12.6, -7.1], "rev-vdW-DF2": [-15.8, -8.3, -3.7], "optB88-vdW": [-16.2, -8.7, -3.9], "spread": [5.4, 4.3, 3.4]}}}, "fastest_reaction_by_r²SCAN+rVV10_at_400_C": {"equation": "MoOF₄ → MoF₄* + O*", "doubts": ["Some of these results are doubtful; see the notes after them."], "sort": "scission of its Mo–O bond", "lengths_at_its_top_Å": {"Mo–O, parting": 2.35}, "bader_charge_of_the_gas's_atoms_at_its_end_e": -2.38, "reaction_energy_eV": {"r²SCAN+rVV10": -5.11, "rev-vdW-DF2": -4.41, "optB88-vdW": -4.43, "spread": "0.70 eV (14%)"}, "vibrations": "calculated", "notes_on_the_results": {"doubts": ["One of its bonds parts where no saddle was located, so its saddle is that of another stage."]}}, "other_reactions": [{"equation": "MoOF₄ → MoOF₃* + F*", "doubts": ["Some of these results are doubtful; see the notes after them."], "r²SCAN+rVV10": {"reaction_energy_eV": -4.86}, "notes_on_the_results": {"doubts": ["Another proposed path, which might be lower, came to nothing in DFT.", "A path with a saddle 0.25 eV lower was passed over, for its poorer product or its other stages."]}}], "notes_on_the_results": {"doubts": ["The bound molecule has a bond far longer than in the gas (Mo–F, by 22%), so it's only loosely called whole.", "One of its paths starts from a minimum at about -4.4 eV in r²SCAN+rVV10, which lies below the bound molecule but wasn't counted as whole. A molecule that settles there is held more firmly, and may face higher barriers, than is given."]}}, "Si₃N₄": {"cell": "1.16 nm², 105 atoms before the gas, 1×1 k-points and 570 eV", "doubts": ["Some of these results are doubtful; see the notes after them."], "whole_molecule": {"held_by": "1 bond between its Mo and the face's N and 1 hydrogen bond between its F and the face's H", "shortest_distances_Å": {"its Mo to the face's N": 2.41, "its F to the face's H": 2.14}, "bader_charge_of_the_bound_molecule_e": -0.18, "binding_energy_eV": {"r²SCAN+rVV10": -1.54, "rev-vdW-DF2": -1.34, "optB88-vdW": -1.53, "HSE06-D3(BJ)": -1.61, "spread": "0.27 eV (18%)"}, "vibrations": "calculated", "desorption": {"log10_prefactor_per_second_at_400_C": 16.9, "log10_rate_constant_per_second": {"r²SCAN+rVV10": [3.4, 6.4, 8.3], "rev-vdW-DF2": [5.3, 7.9, 9.5], "optB88-vdW": [3.5, 6.5, 8.4], "HSE06-D3(BJ)": [2.7, 5.9, 7.9], "spread": [2.6, 2.0, 1.6]}}}, "fastest_reaction_by_r²SCAN+rVV10_at_400_C": {"equation": "N–H* + MoOF₄ → N–MoOF₃* + HF", "sort": "exchange of its F with the face's N–H", "lengths_at_its_top_Å": {"N–H, parting": 4.7, "Mo–F, parting": 4.32, "Mo–N, forming": 1.88}, "reaction_energy_with_the_by_product_in_the_gas_eV": {"r²SCAN+rVV10": -0.35, "rev-vdW-DF2": -0.32, "optB88-vdW": -0.43, "HSE06-D3(BJ)": -0.65, "spread": "0.33 eV (94%)"}, "the_same_with_the_product_settled_to_a_lower_form_which_the_rates_do_not_use_eV": {"r²SCAN+rVV10": -0.56, "rev-vdW-DF2": -0.5, "optB88-vdW": -0.59, "HSE06-D3(BJ)": -0.81, "spread": "0.31 eV (55%)"}, "desorption_barrier_of_the_by_product_eV": {"r²SCAN+rVV10": 0.57, "rev-vdW-DF2": 0.54, "optB88-vdW": 0.57, "HSE06-D3(BJ)": 0.54, "spread": "0.03 eV (5%)"}, "vibrations": "calculated and estimated", "log10_prefactor_per_second_at_400_C": 14.2}, "other_reactions": [{"equation": "MoOF₄ → MoOF₃* + F*, opening one of the face's Si–N bonds", "r²SCAN+rVV10": {"reaction_energy_eV": -1.67}, "notes_on_the_results": {"doubts": ["At 400 °C its product mostly falls back."]}}, {"equation": "MoOF₄ → MoOF₃* + F*", "r²SCAN+rVV10": {"reaction_energy_eV": -2.1}, "notes_on_the_results": {"doubts": ["Bonds other than its own changed too, and the energies include that."]}}, {"equation": "N–H* + MoOF₄ → N–MoF₄(OH)*", "doubts": ["Some of these results are doubtful; see the notes after them."], "r²SCAN+rVV10": {"reaction_energy_eV": -0.33}, "notes_on_the_results": {"doubts": ["At 400 °C its product mostly falls back.", "Its saddle is very loose, or another motion's."]}}], "notes_on_the_results": {"doubts": ["In r²SCAN+rVV10 the bound molecule closes the slab's gap, so part of an electron has probably moved between them, and the binding may depend more than usual on the cell and the functional."]}}}, "inhibitor_on_the_clean_surfaces": {"W(110)": {"doubts": ["Some of these results are doubtful; see the notes after them."], "whole_molecule": {"held_by": "1 bond between its C and the face's W and 3 bonds between its O and the face's W", "shortest_distances_Å": {"its C to the face's W": 2.2, "its O to the face's W": 2.11}, "its_most_stretched_bond": "C–O, by 21%", "bader_charge_of_the_bound_molecule_e": -1.06, "binding_energy_eV": {"r²SCAN+rVV10": -2.12, "rev-vdW-DF2": -1.82, "optB88-vdW": -1.83, "spread": "0.30 eV (14%)"}, "vibrations": "calculated", "desorption": {"log10_prefactor_per_second_at_400_C": 18.6, "log10_rate_constant_per_second": {"r²SCAN+rVV10": [-1.2, 3.3, 6.0], "rev-vdW-DF2": [1.7, 5.5, 7.9], "optB88-vdW": [1.6, 5.4, 7.8], "spread": [2.9, 2.2, 1.9]}}}, "fastest_reaction_by_r²SCAN+rVV10_at_400_C": {"equation": "AcOH → OAc* + H*, by O–H scission", "sort": "scission of its O–H bond", "lengths_at_its_top_Å": {"O–H, parting": 1.28}, "bader_charge_of_the_gas's_atoms_at_its_end_e": -1.18, "vibrations": "calculated and estimated", "log10_prefactor_per_second_at_400_C": 15.2}, "other_reactions": [{"equation": "AcOH → C₂H₃O₂* + H*, by C–H scission", "doubts": ["Some of these results are doubtful; see the notes after them."], "notes_on_the_results": {"doubts": ["Its reaction energy is that of a lower form of the product, to which no way was calculated."]}}], "notes_on_the_results": {"doubts": ["The bound molecule has a bond far longer than in the gas (C–O, by 21%), so it's only loosely called whole."]}}, "Si₃N₄": {"cell": "1.16 nm², 105 atoms before the gas, 1×1 k-points and 540 eV", "whole_molecule": {"held_by": "1 hydrogen bond between its H and the face's N and 2 hydrogen bonds between its O and the face's H", "shortest_distances_Å": {"its H to the face's N": 1.56, "its O to the face's H": 1.89}, "its_most_stretched_bond": "O–H, by 8%", "bader_charge_of_the_bound_molecule_e": -0.1, "binding_energy_eV": {"r²SCAN+rVV10": -1.02, "rev-vdW-DF2": -0.93, "optB88-vdW": -1.04, "HSE06-D3(BJ)": -1.05, "ωB97M-V": -0.95, "spread": "0.12 eV (12%)"}, "vibrations": "calculated", "desorption": {"log10_prefactor_per_second_at_400_C": 18.0, "log10_rate_constant_per_second": {"r²SCAN+rVV10": [9.0, 11.1, 12.3], "rev-vdW-DF2": [9.9, 11.7, 12.9], "optB88-vdW": [8.9, 10.9, 12.2], "HSE06-D3(BJ)": [8.8, 10.9, 12.1], "ωB97M-V": [9.8, 11.6, 12.8], "spread": [1.1, 0.8, 0.8]}}}, "fastest_reaction_by_r²SCAN+rVV10_at_400_C": {"equation": "NH₂* + AcOH → OAc* + NH₃", "doubts": ["Some of these results are doubtful; see the notes after them."], "sort": "condensation of its O–H with the face's N–H group", "lengths_at_its_top_Å": {"O–H, parting": 1.55, "H–N, forming": 1.07, "Si–O, forming": 2.17}, "reaction_energy_with_the_by_product_in_the_gas_eV": {"r²SCAN+rVV10": -0.68, "rev-vdW-DF2": -0.58, "optB88-vdW": -0.68, "HSE06-D3(BJ)": -0.63, "ωB97M-V": -0.69, "spread": "0.11 eV (16%)"}, "desorption_barrier_of_the_by_product_eV": {"r²SCAN+rVV10": 0.33, "rev-vdW-DF2": 0.28, "optB88-vdW": 0.34, "HSE06-D3(BJ)": 0.29, "ωB97M-V": 0.34, "spread": "0.06 eV (18%)"}, "vibrations": "calculated and estimated", "log10_prefactor_per_second_at_400_C": 13.3, "notes_on_the_results": {"doubts": ["Its top has no imaginary vibration among the atoms that were moved, so it's very flat, or needs more of the face to move."]}}, "other_reactions": [{"equation": "AcOH → OAc* + H*, by O–H scission, opening one of the face's Si–N bonds", "notes_on_the_results": {"doubts": ["At 400 °C its product mostly falls back."]}}]}}, "inhibitor_layers": {"W(110)": {"molecules_in_the_cell": 11, "molecules_per_nm2": 7.4, "height_Å": 4.7, "bonds_to_the_face": {"O–W": {"for_each_molecule": 1.9, "mean_Å": 2.08}}, "share_of_the_face_hidden_from_above": 0.98, "widest_opening_from_above_Å": 0.5, "widest_opening_with_one_missing_Å": 0.9, "energy_of_adding_the_first_eV": {"r²SCAN+rVV10": -2.27, "rev-vdW-DF2": -2.1, "optB88-vdW": -2.2, "spread": "0.17 eV (7%)"}, "loss_by_heat": {"equation": "C₂H₃O₂* → C₂H₃O* + O*", "doubts": ["An acid's layer on a metal may also decompose by C–H scission, which wasn't searched, and so may go far sooner than this.", "Some of these results are doubtful; see the notes after them."], "reaction_energy_eV": {"r²SCAN+rVV10": 2.0, "rev-vdW-DF2": 1.94, "optB88-vdW": 1.96, "spread": "0.06 eV (3%)"}, "vibrations": "calculated and estimated", "log10_rate_of_crossing_its_top_per_molecule_per_second": {"r²SCAN+rVV10": [-7.5, -2.8, 0.1], "rev-vdW-DF2": [-6.8, -2.3, 0.6], "optB88-vdW": [-7.2, -2.6, 0.3], "spread": [0.7, 0.5, 0.5]}, "notes_on_the_results": {"doubts": ["By r²SCAN+rVV10 at 400 °C its product mostly falls back, so its rate of crossing is an upper limit on its decomposing by this path.", "In C₂H₃O₂* → C₂H₃O* + O* nothing was followed to the gas. Its products lie where the path ended, which may be far above their lowest places. So the molecule may decompose nearly as fast as it crosses that top.", "The layer is crowded, in that its weakest molecule gains 1.5 eV less than a lone one in r²SCAN+rVV10. Any one molecule's loss can relieve that, so a fast loss may only thin the layer."]}}, "loss_by_H₂": {"equation": "C₂H₃O₂* + H₂ → AcOH + H*", "doubts": ["Some of these results are doubtful; see the notes after them."], "reaction_energy_with_the_by_product_in_the_gas_eV": {"r²SCAN+rVV10": 1.76, "rev-vdW-DF2": 1.6, "optB88-vdW": 1.8, "spread": "0.20 eV (11%)"}, "vibrations": "calculated", "log10_rate_per_molecule_per_second": {"r²SCAN+rVV10": [-12.2, -8.5, -6.2], "rev-vdW-DF2": [-12.7, -8.9, -6.5], "optB88-vdW": [-13.0, -9.2, -6.7], "spread": [0.8, 0.7, 0.5]}, "notes_on_the_results": {"doubts": ["The layer is crowded, in that its weakest molecule gains 1.5 eV less than a lone one in r²SCAN+rVV10. Any one molecule's loss can relieve that, so a fast loss may only thin the layer."]}}}, "Si₃N₄": {"form": "a layer of C₂H₃O₂ from AcOH, held by O–Si bonds, in place of some of the face's NH₂ (AcOH + NH₂* → C₂H₃O₂* + NH₃)", "molecules_in_the_cell": 5, "molecules_per_nm2": 4.3, "height_Å": 2.9, "bonds_to_the_face": {"O–Si": {"for_each_molecule": 1.0, "mean_Å": 1.67}}, "hydrogen_bonds": {"the face's N–H to its O": {"for_each_molecule": 0.6, "mean_Å": 2.16}}, "share_of_the_face_hidden_from_above": 0.73, "widest_opening_from_above_Å": 3.4, "widest_opening_with_one_missing_Å": 3.4, "face's_protons_left_in_the_cell": {"N–H": 5}, "energy_of_adding_the_first_eV": {"r²SCAN+rVV10": -0.74, "rev-vdW-DF2": -0.68, "optB88-vdW": -0.79, "HSE06-D3(BJ)": -0.7, "ωB97M-V": -0.77, "spread": "0.11 eV (15%)"}, "loss_by_heat": {"equation": "C₂H₃O₂* + H* → AcOH", "doubts": ["Some of these results are doubtful; see the notes after them."], "note": "In r²SCAN+rVV10 its top is crossed far faster than this, and the rate is set by the escape of what leaves.", "reaction_energy_with_the_by_product_adsorbed_eV": {"r²SCAN+rVV10": 1.95, "rev-vdW-DF2": 1.85, "optB88-vdW": 1.94, "HSE06-D3(BJ)": 1.97, "ωB97M-V": 2.05, "spread": "0.20 eV (10%)"}, "reaction_energy_with_the_by_product_in_the_gas_eV": {"r²SCAN+rVV10": 4.13, "rev-vdW-DF2": 3.84, "optB88-vdW": 4.05, "HSE06-D3(BJ)": 4.16, "ωB97M-V": 4.24, "spread": "0.40 eV (10%)"}, "vibrations": "calculated", "log10_rate_per_molecule_per_second": {"r²SCAN+rVV10": [-20.9, -12.2, -6.8], "rev-vdW-DF2": [-18.1, -10.1, -5.0], "optB88-vdW": [-20.1, -11.7, -6.3], "HSE06-D3(BJ)": [-21.1, -12.4, -7.0], "ωB97M-V": [-21.9, -13.1, -7.5], "spread": [3.8, 3.0, 2.5]}, "notes_on_the_results": {"doubts": ["One of its bonds parts where no saddle was located, so its saddle is that of another stage.", "Its saddle is very loose, or another motion's.", "The layer is crowded, in that its weakest molecule gains 0.3 eV less than a lone one in r²SCAN+rVV10. Any one molecule's loss can relieve that, so a fast loss may only thin the layer."]}}, "loss_by_H₂": {"equation": "C₂H₃O₂* + H₂ → AcOH + H*", "doubts": ["Some of these results are doubtful; see the notes after them."], "reaction_energy_with_the_by_product_in_the_gas_eV": {"r²SCAN+rVV10": 1.1, "rev-vdW-DF2": 0.97, "optB88-vdW": 1.14, "HSE06-D3(BJ)": 0.94}, "vibrations": "calculated", "log10_rate_per_molecule_per_second": {"r²SCAN+rVV10": [-16.2, -12.0, -9.4], "rev-vdW-DF2": [-15.8, -11.7, -9.1], "optB88-vdW": [-16.5, -12.2, -9.5], "HSE06-D3(BJ)": [-16.4, -12.1, -9.4], "ωB97M-V": [-18.3, -13.7, -10.7], "spread": [2.5, 2.0, 1.6]}, "notes_on_the_results": {"doubts": ["The layer is crowded, in that its weakest molecule gains 0.3 eV less than a lone one in r²SCAN+rVV10. Any one molecule's loss can relieve that, so a fast loss may only thin the layer."]}}}}, "precursor_on_a_full_layer": {"W(110)": {"note": "These take the layer as given, though r²SCAN+rVV10 doesn't show it to stay at 550 °C.", "cell": "1.48 nm², with 161 atoms in the slab and its layer, 2×2 k-points and a cutoff of 570 eV", "doubts": ["Some of these results are doubtful; see the notes after them."], "whole_molecule": {"held_by": "the charge that it has traded with the surface, with no bond or hydrogen bond, going by distances", "shortest_distances_Å": {"its Mo to an inhibitor's O": 2.78}, "height_of_its_Mo_above_the_undisturbed_layer's_highest_heavy_atom_Å": 2.7, "bader_charge_of_the_bound_molecule_e": -0.6, "binding_energy_eV": {"r²SCAN+rVV10": -1.5, "rev-vdW-DF2": -1.23, "optB88-vdW": -1.42, "spread": "0.27 eV (18%)"}, "vibrations": "estimated", "desorption": {"log10_prefactor_per_second_at_400_C": 15.9, "log10_rate_constant_per_second": {"r²SCAN+rVV10": [2.9, 5.8, 7.6], "rev-vdW-DF2": [5.4, 7.8, 9.2], "optB88-vdW": [3.6, 6.3, 8.1], "spread": [2.5, 2.0, 1.6]}}}, "other_reactions": [{"equation": "MoOF₄ → MoOF₃* + F*", "doubts": ["Some of these results are doubtful; see the notes after them."], "notes_on_the_results": {"doubts": ["At 400 °C its product mostly falls back.", "Its saddle wasn't followed down to the reactants and the products.", "The search moved inhibitors by up to 2.0 Å across the face, and the energies include that. No barrier to those moves was calculated, so the layer may block more than this shows.", "The single point of the reaction's top lies 0.29 eV below the run that made its structure, so the two are probably in different electronic states."]}}], "notes_on_the_results": {"doubts": ["The bound precursor is partly or wholly an ion, with no bond to the face or the layer. Such ions repel, so this binding holds only for about one to a cell, and doesn't show that they would fill the sites. No hybrid checked that transfer of charge, which semilocal functionals tend to overstate."]}}, "Si₃N₄": {"cell": "1.16 nm², with 125 atoms in the slab and its layer, 1×1 k-points and a cutoff of 570 eV", "doubts": ["Some of these results are doubtful; see the notes after them."], "not_searched": ["The clean face's reaction N–H* + MoOF₄ → N–MoF₄(OH)* wasn't searched here.", "The clean face's reaction MoOF₄ → MoOF₃* + F*, opening one of the face's Si–N bonds wasn't searched here."], "whole_molecule": {"held_by": "bonding of its Mo to an inhibitor's O and hydrogen bonding of its F to the face's H", "shortest_distances_Å": {"its F to the face's H": 2.09, "its Mo to an inhibitor's O": 2.3}, "height_of_its_Mo_above_the_undisturbed_layer's_highest_heavy_atom_Å": 0.3, "bader_charge_of_the_bound_molecule_e": -0.1, "binding_energy_eV": {"r²SCAN+rVV10": -1.27, "rev-vdW-DF2": -1.07, "optB88-vdW": -1.29, "HSE06-D3(BJ)": -1.22, "spread": "0.22 eV (17%)"}, "vibrations": "estimated", "desorption": {"log10_prefactor_per_second_at_400_C": 15.9, "log10_rate_constant_per_second": {"r²SCAN+rVV10": [4.6, 7.1, 8.7], "rev-vdW-DF2": [6.5, 8.6, 10.0], "optB88-vdW": [4.4, 7.0, 8.6], "HSE06-D3(BJ)": [5.1, 7.5, 9.0], "spread": [2.1, 1.6, 1.4]}}}, "other_reactions": [{"equation": "[C₂H₃O₂]* + MoOF₄ → F* + [C₂H₃O₂]MoOF₃, where the inhibitor's group is in square brackets", "doubts": ["Some of these results are doubtful; see the notes after them."], "r²SCAN+rVV10": {"reaction_energy_with_the_by_product_in_the_gas_eV": -0.22}, "notes_on_the_results": {"doubts": ["Its saddle wasn't followed down to the reactants and the products.", "At its path's end the by-product is still bonded to a five-fold atom, so that is only an intermediate, and a higher saddle may follow.", "Other bonds changed too, or an inhibitor was pushed up, and the energies include that."]}}], "notes_on_the_results": {"doubts": ["D3's coefficients for Mo switch near these structures, by a step of about 0.10 eV for each such atom, so HSE06-D3(BJ)'s values are less sure."]}}}, "precursor_on_a_layer_with_one_molecule_missing": {"W(110)": {"note": "These take the layer as given, though r²SCAN+rVV10 doesn't show it to stay at 550 °C.", "cell": "1.48 nm², with 154 atoms in the slab and its layer, 2×2 k-points and a cutoff of 570 eV", "doubts": ["Some of these results are doubtful; see the notes after them."], "not_searched": ["No further reaction was searched, since in the learned potential the precursor reacts freely with the face itself."], "whole_molecule": {"held_by": "bonding of its O to the face's W, bonding of its Mo to an inhibitor's O, bonding of its F to the face's W and bonding of its Mo to the face's W", "shortest_distances_Å": {"its Mo to an inhibitor's O": 2.12, "its O to the face's W": 2.02}, "height_of_its_Mo_above_the_undisturbed_layer's_highest_heavy_atom_Å": -1.2, "bader_charge_of_the_bound_molecule_e": -1.47, "binding_energy_eV": {"r²SCAN+rVV10": -2.13, "rev-vdW-DF2": -1.0, "optB88-vdW": -1.24, "spread": "1.13 eV (53%)"}, "vibrations": "estimated", "desorption": {"log10_prefactor_per_second_at_400_C": 18.5, "log10_rate_constant_per_second": {"r²SCAN+rVV10": [-1.5, 3.0, 5.8], "rev-vdW-DF2": [9.4, 11.5, 12.7], "optB88-vdW": [7.1, 9.6, 11.2], "spread": [10.9, 8.5, 6.9]}}}, "fastest_reaction_by_r²SCAN+rVV10_at_400_C": {"equation": "MoOF₄ → MoF₄* + O*", "doubts": ["Some of these results are doubtful; see the notes after them."], "sort": "scission of its Mo–O bond", "lengths_at_its_top_Å": {"Mo–O, parting": 2.51}, "reaction_energy_eV": {"r²SCAN+rVV10": -2.54, "rev-vdW-DF2": -1.37, "optB88-vdW": -1.59, "spread": "1.17 eV (46%)"}, "vibrations": "from the clean face and estimated", "log10_prefactor_per_second_at_400_C": 13.2, "notes_on_the_results": {"doubts": ["By r²SCAN+rVV10 at 400 °C its product mostly falls back, so its rate rests on the assumed further step, and would be higher if that is quicker, as when its parts move apart on the metal or one of them desorbs.", "The search moved inhibitors by up to 3.0 Å across the face, and the energies include that. No barrier to those moves was calculated, so the layer may block more than this shows."]}}, "notes_on_the_results": {"doubts": ["The search moved inhibitors by up to 3.0 Å across the face, and the energies include that. No barrier to those moves was calculated, so the layer may block more than this shows."]}}, "Si₃N₄": {"cell": "1.16 nm², with 121 atoms in the slab and its layer, 1×1 k-points and a cutoff of 570 eV", "doubts": ["Some of these results are doubtful; see the notes after them."], "not_searched": ["The clean face's reaction N–H* + MoOF₄ → N–MoF₄(OH)* wasn't searched here.", "The clean face's reaction MoOF₄ → MoOF₃* + F*, opening one of the face's Si–N bonds wasn't searched here."], "whole_molecule": {"held_by": "bonding of its Mo to an inhibitor's O and hydrogen bonding of its F to the face's H", "shortest_distances_Å": {"its F to the face's H": 2.03, "its Mo to an inhibitor's O": 2.27}, "height_of_its_Mo_above_the_undisturbed_layer's_highest_heavy_atom_Å": 0.3, "bader_charge_of_the_bound_molecule_e": -0.1, "binding_energy_eV": {"r²SCAN+rVV10": -1.27, "rev-vdW-DF2": -1.05, "optB88-vdW": -1.25, "HSE06-D3(BJ)": -1.19, "spread": "0.22 eV (17%)"}, "vibrations": "estimated", "desorption": {"log10_prefactor_per_second_at_400_C": 17.0, "log10_rate_constant_per_second": {"r²SCAN+rVV10": [5.0, 7.7, 9.4], "rev-vdW-DF2": [7.1, 9.3, 10.7], "optB88-vdW": [5.2, 7.9, 9.5], "HSE06-D3(BJ)": [5.8, 8.3, 9.8], "spread": [2.1, 1.6, 1.3]}}}, "fastest_reaction_by_r²SCAN+rVV10_at_400_C": {"equation": "N–H* + MoOF₄ → N–MoOF₃* + HF", "sort": "exchange of its F with the face's N–H", "lengths_at_its_top_Å": {"N–H, parting": 1.32, "Mo–F, parting": 2.29, "Mo–N, forming": 2.01}, "reaction_energy_with_the_by_product_in_the_gas_eV": {"r²SCAN+rVV10": -0.18, "rev-vdW-DF2": -0.09, "optB88-vdW": -0.25, "HSE06-D3(BJ)": -0.37, "spread": "0.28 eV (156%)"}, "desorption_barrier_of_the_by_product_eV": {"r²SCAN+rVV10": 0.64, "rev-vdW-DF2": 0.53, "optB88-vdW": 0.57, "HSE06-D3(BJ)": 0.53, "spread": "0.11 eV (17%)"}, "vibrations": "calculated and estimated", "log10_prefactor_per_second_at_400_C": 13.2}, "notes_on_the_results": {"doubts": ["D3's coefficients for Mo switch near these structures, by a step of about 0.10 eV for each such atom, so HSE06-D3(BJ)'s values are less sure."]}}}, "comparison": {"about": "These are calculated steps on ideal slabs, and no forecast of whether or where a film grows, even where the methods agree. A rule that we built on such steps called 22 of 50 published cases of selective deposition rightly (44%), where always saying “no selectivity” gets 25. What follows comes from the same states as the rates above. The precursor's uptake is how often an empty site gains it for at least a second. Where the bound molecule stays that long, every collision is assumed to count, less any that a calculated saddle before that state turns back. Otherwise it's the collisions times the chance of its likeliest reaction that leaves its central atom there. It has a range where a product can fall back or carry that atom off, or where the whole molecule, if it ignored its neighbours, would fill most sites but leaves within a second, as the further step that uses that state up takes a second or no time. Where r²SCAN+rVV10 has a by-product leave within that second, its calculated exit is the further step, and gives no range. By our own criterion the inhibitor stays where a lone molecule takes the layer's form within 100 s at 100 Pa, and then can't return to the gas within a second. A form that loses an H to a metal, or an acidic one to a bare metallic nitride's N or a metal's adsorbed O (whose hop to the metal is assumed), stays instead unless it's over 0.2 eV uphill in free energy, with that H adsorbed or gone as H₂ at 0.1 Pa, and always where we lack the H's energy. The layer is then taken to be complete, unless heat removes one of its molecules, or takes one over the top of a scission on a metal (other than a β hydrogen's), within a second, which may only thin it, and the precursor then has no rate. Nor has it where a form that wouldn't last crosses such a top, or loses one of two fragments other than H, sooner than it returns to the gas. Otherwise, where no form stays the surface is taken to be clean, though a few molecules may still break there, and where only another form does, whose layer wasn't calculated, the precursor has no rate. A layer is full by our own cut-off on what a further molecule gains, and a missing molecule's site is as it was before the inhibitor came. Further bonds, cross-links and reactions of a molecule's leftover ligands are left out, and only a few sorts of loss were searched. A form that has given off a by-product is assumed not to return, though on a hydroxylated oxide it might, by taking a neighbouring OH's proton.", "the_inhibitor's_fate": {"W(110)": {"note": "These leave out a possible way of decomposing, which wasn't searched.", "r²SCAN+rVV10": ["stays", "stays", "may decompose"], "rev-vdW-DF2": ["stays", "stays but may not fill its layer", "may decompose"], "optB88-vdW": ["stays", "stays but may not fill its layer", "may decompose"]}, "Si₃N₄": {"r²SCAN+rVV10": ["stays", "stays", "stays"], "rev-vdW-DF2": ["stays", "stays", "stays"], "optB88-vdW": ["stays", "stays", "stays"], "HSE06-D3(BJ)": ["stays", "stays", "stays"], "ωB97M-V": ["stays", "stays", "stays"]}}, "log10_of_the_precursor's_uptake_on_W(110)_over_that_on_Si₃N₄": {"without the inhibitor": {"r²SCAN+rVV10": [0.0, 0.0, 0.1], "rev-vdW-DF2": [0.0, 0.1, 0.2], "optB88-vdW": [0.0, 0.0, 0.0], "spread": [0.0, 0.1, 0.2]}}, "at_400_C": {"the inhibitor": "By r²SCAN+rVV10, on W(110) the inhibitor stays, and on Si₃N₄ it stays. On W(110) heat breaks up a better-held molecule of the layer in very roughly 10^3 s (C₂H₃O₂* → C₂H₃O* + O*, +2.0 eV), though its fragments lie so high, where its path ended, that they would nearly always rejoin. What that leaves can differ from the calculated gap. On W(110) the layer may decompose far sooner than calculated, by a scission that wasn't searched.", "without the inhibitor": "By r²SCAN+rVV10, on W(110) the precursor binds by 4.1 eV and stays, and is assumed to be taken up at every collision, which is an upper limit, as any barrier on its way in is left out. On W(110) its bound state already has a bond far longer than in the gas, and so is partly reacted. On Si₃N₄ the precursor is taken up by reacting (N–H* + MoOF₄ → N–MoOF₃* + HF), at about 10^4 s⁻¹. Its calculated uptake is within tenfold on the two by all 3 methods. It's over 1 s⁻¹ on both by all 3 methods."}}}